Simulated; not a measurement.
{"formula": "Sr2Pt3Au4", "space_group": "Fmmm", "property": "electric field gradients and quadrupole couplings", "method": {"name": "r²SCAN", "program": "dft", "known_error": "These runs use's own PAW data, which differ from the ground state's."}, "notes": ["The gradients are for atoms at rest. Vzz is the tensor's principal value of largest size. A coupling is the size of eQVzz/h, for the isotope's tabulated quadrupole moment Q (Stone, IAEA, INDC(NDS)-0833, 2021). A site's number counts its element's sites in the structure's order.", "Spin–orbit coupling is left out, which can move the gradients at and beside Pt and Au. In our tests it moved some heavy elements' by next to nothing, and Bi's in Bi₂Se₃ by over half."], "caution": "Some of these results are doubtful; see the notes after them.", "structure": {"cell": {"a": 5.498, "b": 9.447, "c": 13.953}, "sites": [["Sr", "8i", 0, 0, 0.3712], ["Pt", "4a", 0, 0, 0], ["Pt", "8e", 0.25, 0.25, 0], ["Au", "16m", 0, 0.1667, 0.1694]], "relaxed_in": "r²SCAN", "starting_structure": "a calculated one from the Alexandria database"}, "values": {"sites": {"Sr": {"Vzz_1e21_V_per_m2": 3.8, "asymmetry": 0.15, "isotope": "87Sr", "quadrupole_coupling_size_MHz": 28.0, "highest_NQR_line_MHz": 4.66}, "Pt1": {"Vzz_1e21_V_per_m2": -24.7, "asymmetry": 0.64}, "Pt2": {"Vzz_1e21_V_per_m2": -25.7, "asymmetry": 0.95}, "Au": {"Vzz_1e21_V_per_m2": -21.7, "asymmetry": 0.13, "Vzz_axis": "at 19° to its shortest bond (to Au)", "isotope": "197Au", "quadrupole_coupling_size_MHz": 287, "highest_NQR_line_MHz": 144}}}, "ground_state": {"method": "r²SCAN", "program": "dft", "energy_above_hull_meV_per_atom": 27, "magnetic_order": "none"}, "notes_on_the_results": {"notes": ["Among the atoms of Au, Vzz lies along 2 different directions.", "By Löwdin's projections in the DFT code, Au's d orbitals hold 9.71 electrons, and dxy + dx²−y² − (dxz + dyz)/2 − dz² is +0.05, with z along the axis of Vzz. These counts move charge from anions to cations, so they compare only between sites with like neighbours, and to about 0.03 electron. A positive imbalance makes Vzz more positive, but uneven p orbitals, which aren't counted, often outweigh it.", "The gradient at Pt1 and Pt2 is what is left of large parts that cancel.", "The gradient at Au is less sure than the known error says. Those of linear gold(I) were 11 to 38% too small, and those of square-planar gold(III) up to 1.9 mm/s off, most of all where the measured one is near zero.", "At Sr, Pt1 and Pt2, a coarser mesh of k-points may change the gradient by up to a quarter, or by 0.04 × 10²¹ V/m² where it is small.", "We haven't compared a gradient at Pt1 and Pt2 with measurement, so the known error doesn't cover it.", "Where the asymmetry is near 1, Vzz's sign and axis say little."]}, "run_times": {"this_property": ["r²SCAN single point with electric field gradients (9 atoms, 2,160 k-points): 2.1 min on 4 vCPUs (Intel Xeon).", "r²SCAN single point with electric field gradients on a coarser k-mesh as a check (9 atoms, 1,080 k-points): 2.2 min on 4 vCPUs (Intel Xeon).", "r²SCAN single point (9 atoms, 480 k-points): 32 s on 4 vCPUs (AMD EPYC).", "Together these used 19 vCPU-minutes."]}}